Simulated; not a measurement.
{"formula": "Na4Sc3CrTe8", "space_group": "R-3m", "property": "band gap", "method": {"name": "HSE06, without phonons or spin–orbit coupling", "program": "dft", "known_error": "In our tests on 44 magnetic insulators of 3d metals, HSE06 missed the measured gap, mostly an edge of absorption, by 0.7 eV on average, and was usually too wide."}, "notes": ["Spin–orbit coupling, which is left out, may narrow this gap.", "In our tests on 257 tellurides, it took 0.2 eV off the gap in the median, and up to 0.6.", "HSE06 can open a false gap in a magnetic chalcogenide, pnictide or intermetallic compound of V, Cr, Fe, Co or Ni that is really a metal, or make a real gap far too wide: in one of our tests three times the measured one.", "HSE06 with spin–orbit coupling isn't set up here for magnets.", "The remaining notes are on the crystal's structure and ground state.", "The ground state's band edges weren't searched for again with spin–orbit coupling, so its gap with that may be too wide. The ground state's two gaps alone don't show whether spin–orbit coupling has inverted the bands.", "r²SCAN+rVV10 can choose the wrong magnetic order, or give one to a crystal that really has none."], "structure": {"cell": {"a": 8.342, "c": 22.177}, "sites": [["Na", "3a", 0, 0, 0], ["Na", "9e", 0.5, 0, 0], ["Sc", "9d", 0.5, 0, 0.5], ["Cr", "3b", 0, 0, 0.5], ["Te", "6c", 0, 0, 0.2414], ["Te", "18h", 0.1609, 0.8391, 0.5723]], "relaxed_in": "r²SCAN+rVV10", "starting_structure": "a calculated one from the Alexandria database"}, "values": {"band_gap_eV": 0.74, "gap_type": null, "least_direct_gap_eV": null, "band_gap_with_spin_orbit_eV": null}, "ground_state": {"method": "r²SCAN+rVV10", "program": "dft", "energy_above_hull_meV_per_atom": 20, "band_gap_eV": 0.41, "band_gap_with_spin_orbit_eV": 0.12, "magnetic_order": "antiferromagnetic"}, "notes_on_the_results": {"notes": ["Whether the gap is direct is left open, since the calculated cell, of 32 atoms, is nearly 8 copies of a smaller one, whose bands it folds together."]}, "run_times": {"this_property": ["HSE06 single point with band energies, 2 runs (32 atoms, 8 k-points, bands at 6 k-points, spin-polarised): 2.9 min each on 32 vCPUs (Intel Xeon).", "PBEsol+U single point, 6 runs (32 atoms, 4 k-points, spin-polarised): 23 to 39 s each on 4 vCPUs (Intel Xeon), summing to 3.5 min.", "PBEsol+U search for the lowest filling of the orbitals (32 atoms, 4 k-points, spin-polarised, light settings): 2.0 min on 16 vCPUs (Intel Xeon).", "Together these used 3.9 vCPU-hours."]}}